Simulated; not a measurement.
{"formula": "Ca2SnO4", "space_group": "Pbam", "property": "point defect", "of": {"defect": "Ni on Sn's site"}, "method": {"name": "r²SCAN supercell at one k-point, searched from several starting structures in PBEsol, corrected for its size, and set against HSE06's band edges", "program": "VASP 6.6.1, with our DFT code for the band edges and the permittivity, and pydefect 0.10.1 for the correction", "known_error": "Twenty-nine levels of Ti to Cu, nearly all in tetrahedral semiconductors, were 0.2 eV from measured ones on average, but both in gaps of over 3.5 eV were 0.8 too high; formation energies were 0.5 eV off for Schottky and Frenkel pairs, nearly all in halides, and a like calculation of neutral oxygen vacancies was 0.8 eV off."}, "notes": ["Charges from +4 to −4 were calculated, in a supercell of 84 atoms whose images lie 11.3 Å apart. There, at one mean-value k-point, away from Γ, VASP relaxed 58 defect structures with PBEsol, and then, with r²SCAN, the best at each charge that the defect held. A relaxation stops, often at its first step in the second functional, once it is predicted to gain under 4 meV more in the first or 8 meV in the second, and that gain is counted. One that runs out of steps may have up to 50 meV left. The size correction (after Kumagai and Oba) uses a static permittivity of 10.6 to 12.8 by axis.", "The remaining notes are on the crystal's structure and ground state.", "The gap in r²SCAN is typically 20 to 30% too narrow, by our tests."], "caution": "Some of these results are doubtful; see the notes after them.", "structure": {"cell": {"a": 5.743, "b": 9.717, "c": 3.266}, "sites": [["Ca", "4g", 0.0702, 0.3184, 0], ["Sn", "2b", 0, 0, 0.5], ["O", "4g", 0.2274, 0.0483, 0], ["O", "4h", 0.1357, 0.8073, 0.5]], "relaxed_in": "r²SCAN", "starting_structure": "a measured one from the Crystallography Open Database"}, "values": {"host_band_gap_eV": 4.5, "stable_charges": [2, 1, 0, -1, -2], "further_charges_may_be_stable": true, "transition_levels": [{"charges": "+2/+1", "above_valence_band_eV": 0.24, "below_conduction_band_eV": 4.26}, {"charges": "+1/0", "above_valence_band_eV": 0.73, "below_conduction_band_eV": 3.76}, {"charges": "0/-1", "above_valence_band_eV": 2.26, "below_conduction_band_eV": 2.24}, {"charges": "-1/-2", "above_valence_band_eV": 3.18, "below_conduction_band_eV": 1.31}], "formation_energy_with_fermi_level_at_valence_band_top_eV": {"+2": 0.2, "+1": 0.44, "0": 1.17, "-1": 3.43, "-2": 6.61}, "formation_energy_with_fermi_level_in_mid_gap_eV": 1.17, "growth_for_these_energies": {"favours_the_defect": "most", "chemical_potentials_from_elements_at_0_K_eV": {"Ni": -1.26, "Sn": -4.05}, "in_equilibrium_with": ["O₂ gas at 1000 K and 1 bar", "solid CaO from the Materials Project", "solid Ca₃Ni₂O₆ (structure by analogy)"]}, "unpaired_electrons": {"+2": 0, "+1": 1, "0": 0, "-1": 1, "-2": 2}, "capture_of_a_carrier": {"charge_before": -1, "captures": "hole", "zero_phonon_line_eV": 2.26, "relaxation_energy_eV": 0.94, "mean_phonon_energy_meV": 50, "huang_rhys_factor": 19.0, "classical_barrier_to_nonradiative_capture_eV": 0.46, "emission_peak_if_radiative_eV": 1.32, "emission_width_at_300_K_eV": 0.59}}, "ground_state": {"method": "r²SCAN", "program": "our DFT code", "energy_above_hull_meV_per_atom": 0, "magnetic_order": "none"}, "notes_on_the_results": {"notes": ["Aligned by the mean electrostatic potential, HSE06's valence-band top lies 0.72 eV below r²SCAN's, and its conduction-band bottom 0.25 eV above r²SCAN's, whose gap is 3.52 eV with the supercell's settings. These values leave out spin–orbit coupling, which hardly changes the ground state's gap. Unless it is said below, a deep level stays put while those edges move, so its depth changes by that edge's shift.", "With r²SCAN, VASP also ran the states that are stable or nearly so in a larger supercell, of 224 atoms whose images lie 15.0 Å apart, but at a charge of +3, a carrier that was held in the first cell didn't stay localised there. So they all keep the first cell's energies, of which that state's is less sure than usual.", "It isn't clear whether one of its orbitals shifts with a band edge from r²SCAN to HSE06, which leaves its level (+3/+2) unsettled.", "At a charge of −2, with two unpaired electrons and 85% of the atoms' spin on one Ni, it has 6 O at 2.02 to 2.26 Å, where Sn had 6 O at 2.03 to 2.14 Å. At a charge of −1, with one unpaired electron and 77% of the atoms' spin on one Ni, it has 6 O at 1.89 to 2.15 Å, where Sn had 6 O at 2.03 to 2.14 Å. At a charge of 0, it has 6 O at 1.91 to 1.98 Å, where Sn had 6 O at 2.03 to 2.14 Å. At a charge of +1, with one unpaired electron and 68% of the atoms' spin on one Ni and two O, it has 6 O at 1.85 to 1.97 Å, where Sn had 6 O at 2.03 to 2.14 Å. At a charge of +2, it has 6 O at 1.82 to 2.03 Å, where Sn had 6 O at 2.03 to 2.14 Å, and lies 0.3 Å off the site, and 2 O atoms have moved 0.7 to 0.8 Å off their sites.", "At a charge of −1 the defect can capture a hole from the valence-band top, which frees 2.26 eV. The atoms then move, by 1.7 amu^½ Å in mass-weighted distance, and give 0.94 eV to phonons, so the emission peaks at 1.32 eV. Of that relaxation, 0.34 eV is the correction for the cell's size, mostly for the ions' polarisation beyond it. The motion and its forces are only those within the cell. By the forces that set off that motion, the phonons' mean energy is 50 meV, and so the Huang–Rhys factor is 19. That makes the band 0.51 eV wide at half its height in the cold, and 0.59 eV at 300 K. The two states' parabolas cross 0.46 eV up, which is the classical barrier to capture without light. Any error in HSE06's gap passes into these energies. Stiff modes rule the phonons' mean energy, so the Huang–Rhys factor is a lower bound. This isn't the light of a transition within Ni's own d or f shells, which wasn't calculated. The hole is taken from its band's edge, though by this method it first traps itself in this crystal, by 0.57 eV, which would lower the zero-phonon line by as much. In our tests in GaN, this method's emission peaks were 0.15 to 0.9 eV too low.", "Where Ni has a partly filled d or f shell, its levels are less sure, since r²SCAN misplaces such a shell. That near the valence-band top, and at so high a charge, (+2/+1) may not lie in the gap at all, given the error of the correction for the cell's size.", "The energy at a charge of +3 turns on whether one of its orbitals shifts with a band edge from r²SCAN to HSE06, so neither that nor its levels are settled. Whether a charge more positive than +2 is stable isn't known, since that turns on an energy that this method can't give.", "These numbers aren't settled, and are only for information. With the Fermi level at the valence-band top, the formation energy came out at 0.12 eV at a charge of +3. Counted from the valence-band top, the runs put the level (+3/+2) at 0.08 eV.", "With the Fermi level at the valence-band top, the formation energy is 12.47 eV at a charge of −3 and 18.77 eV at −4. By these runs those charges are never stable, and in a larger cell the defect may not keep them.", "O₂ is taken as no richer than at 1000 K and 1 bar, and all else is at 0 K. With the Fermi level less than 1.19 eV below the conduction-band bottom its energy is below zero, so it would form until it had pushed the Fermi level back.", "The level (+2/+1) lies inside r²SCAN's own valence band, and would leave the gap if it moved with that edge to HSE06's. By this method, the last hole at a charge of +2 is bound hardly more deeply, if at all, than one that traps itself in the perfect crystal, which gains 0.57 eV with its self-interaction avoided. So it may belong or pass to the host, and that charge may not be stable. Only the nearest neighbours are listed, so longer bonds may be left out. HSE06 often makes so wide a gap too narrow, by a few tenths of an eV or, in the widest, by over 2 eV, so levels may lie further from one edge or both than is given, and one just inside the true gap may be missed. The edges' error also passes into the formation energies of charged states, and of those with a shallow or localised carrier."]}, "run_times": {"this_property": ["Our DFT code, r²SCAN single point (14 atoms, 60 k-points): 6 s on 4 vCPUs (Intel Xeon 6975P-C).", "Our DFT code, HSE06 single point with band energies (14 atoms, 30 k-points, bands at 7 k-points): 50 s on 16 vCPUs (AMD EPYC).", "Our DFT code, r²SCAN single point with band energies (14 atoms, 135 k-points, bands at 4 k-points): 12 s on 4 vCPUs (AMD EPYC).", "Our DFT code, r²SCAN DFPT Γ-point phonons, permittivity and Born charges with their ground state (14 atoms, 60 k-points, further k-points of its own for the field's response): 73 s on 4 vCPUs (Intel Xeon).", "pydefect, finite-size charge corrections, 66 runs: 2 to 3 s each on 4 vCPUs, summing to 2.6 min.", "Its runs, timed or not, include those on the perfect crystal, and any on an element, but not those behind its hull of competing phases."]}}